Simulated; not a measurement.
{"formula": "Sr4Bi4Mn2Nb4O23", "space_group": "C2/m", "property": "effective masses", "method": {"name": "r²SCAN+U without spin–orbit coupling or phonons, as the bare bands' conductivity masses, averaged over each edge's carriers at 300 K", "program": "The DFT code and BoltzTraP2 26.3.1", "known_error": "We have no test on magnets, whose masses depend strongly on the functional and the U."}, "notes": ["A carrier's mass is the harmonic mean over directions.", "The distance to the next band is the least at one k-point, among the states within 0.1 eV of the edge.", "The moments are held in their order, which a real crystal may have lost at 300 K. Another order, even of nearly the same energy, can halve or double a heavy mass.", "Values are capped at 50 mₑ. A heavier mass is only rough, and the interpolation's noise can make it far too light.", "These masses can depend strongly on the U, and with the same U two codes differed by a quarter in one of our tests. Real carriers in such a crystal may hop as small polarons, which are left out.", "Coordinates of k are in the reciprocal axes of the conventional cell.", "The remaining notes are on the crystal's structure and ground state.", "In our tests on oxides, the gap in r²SCAN with a U missed measured ones by 0.5 eV on average, and was about as often too wide as too narrow.", "r²SCAN+U can choose the wrong magnetic order, or give one to a crystal that really has none."], "caution": "Some of these results are doubtful; see the notes after them.", "values": {"electron_mass_mₑ": 0.53, "electron_masses_by_direction_mₑ": {"at 10° from [10−1]": 0.34, "at 10° from [101]": 0.37, "along b": "over 50"}, "electron_density_of_states_mass_mₑ": 1.4, "effective_density_of_conduction_states_at_300_K_per_cm3": 4e+19, "conduction_bottom_at": "Γ", "distance_to_the_next_conduction_band_of_its_spin_eV": 0.0, "hole_mass_mₑ": 2.7, "hole_masses_by_direction_mₑ": {"along [101]": 1.3, "along [10−1]": 2.9, "along b": "over 50"}, "hole_density_of_states_mass_mₑ": 4.6, "effective_density_of_valence_states_at_300_K_per_cm3": 2.5e+20, "valence_top_at": "zone-boundary point k = (0.5, 0.5, 0)", "distance_to_the_next_valence_band_of_its_spin_eV": 0.65}, "structure": {"cell": {"a": 5.54, "b": 32.309, "c": 5.536, "beta": 90.18}, "sites": [["Sr", "8j", 0.242, 0.0573, 0.7572], ["Bi", "8j", 0.2131, 0.2115, 0.7553], ["Mn", "4i", 0.2497, 0, 0.2478], ["Nb", "8j", 0.2514, 0.3766, 0.7495], ["O", "2a", 0, 0, 0], ["O", "2b", 0, 0.5, 0], ["O", "2c", 0, 0, 0.5], ["O", "4g", 0, 0.1077, 0], ["O", "4g", 0, 0.2515, 0], ["O", "4g", 0, 0.3809, 0], ["O", "4h", 0, 0.1147, 0.5], ["O", "4h", 0, 0.2499, 0.5], ["O", "4h", 0, 0.3714, 0.5], ["O", "8j", 0.2066, 0.4417, 0.7131], ["O", "8j", 0.1795, 0.1797, 0.2156]], "relaxed_in": "r²SCAN+U (U = 1.7 eV on Mn)", "starting_structure": "a calculated one from the Materials Project"}, "ground_state": {"method": "r²SCAN+U", "program": "dft", "energy_above_hull_meV_per_atom": 35, "magnetic_order": "antiferromagnetic"}, "notes_on_the_results": {"notes": ["Electrons, whose edge lies at Γ: 0.34 mₑ at 10° from [10−1], 0.37 at 10° from [101] and 470 along b, with a harmonic mean of 0.53. Their density-of-states mass, with all bands and valleys, is 1.36 mₑ. At the edge's own wavevector, the next band of its spin lies 0.01 eV higher. Among the states within 0.1 eV of the edge, that vertical distance falls to zero.", "Holes, whose edge lies at the zone-boundary point k = (0.5, 0.5, 0): 1.32 mₑ along [101], 2.91 along [10−1] and 21000 along b, with a harmonic mean of 2.72. Their density-of-states mass, with all bands and valleys, is 4.62 mₑ. At the edge's own wavevector, the next band of its spin lies 0.83 eV lower. Among the states within 0.1 eV of the edge, that vertical distance falls to about 0.65 eV.", "The gap of these bands, 1.22 eV, is well under HSE06's, 2.14, but HSE06 can overstate the gaps of such compounds, so either may be the nearer.", "The remaining notes are on the crystal's structure and ground state.", "The crystal's relaxation moved far from the starting structure."]}, "run_times": {"this_property": ["r²SCAN+U single point with band energies, 7 runs (37 atoms, 96 k-points, spin-polarised): from 78 s (bands at 1 k-point) to 8.5 min (bands at 320 k-points) on 16 vCPUs (AMD EPYC), summing to 35 min.", "BoltzTraP2, band interpolation and Boltzmann transport (37 atoms, 8 bands, 687 irreducible k-points): 17 s on 4 vCPUs (Intel Xeon).", "Together these used 9.4 vCPU-hours."]}}